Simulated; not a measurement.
{"formula": "HgV4O10", "space_group": "C2/m", "property": "plasma frequency and Fermi velocity", "method": {"name": "r²SCAN+U (U = 1 eV on V)", "program": "The DFT code and BoltzTraP2 26.3.1", "known_error": "In our tests on 28 metals, its plasma frequencies missed the measured ones by 13% in the median and were mostly too high, most of all in the magnets Fe and FeSn, at 1.7 and 2.6 times the measured."}, "notes": ["BoltzTraP2 interpolated the bands from 403 irreducible k-points. The sums over the Fermi surface are at 300 K, without spin–orbit coupling. The plasma frequency is Drude's, unscreened. All electrons are taken to have one mean free path λ, which isn't calculated. Correlations that make electrons heavier are left out.", "These figures depend on the U, and this method can leave a real Mott insulator metallic.", "These are the figures of the magnetic order that is given, and can change much with that order.", "The remaining notes are on the crystal's structure and ground state.", "r²SCAN+U can choose the wrong magnetic order, or give one to a crystal that really has none.", "A U can give moments to a compound with one d electron that really has none, as it does the metal SrVO₃, and VO₂, whose ions really pair."], "caution": "Some of these results are doubtful; see the notes after them.", "structure": {"cell": {"a": 22.547, "b": 3.608, "c": 9.617, "beta": 92.05}, "sites": [["Hg", "4i", 0.0182, 0, 0.1262], ["V", "4i", 0.105, 0, 0.441], ["V", "4i", 0.2428, 0, 0.2693], ["V", "4i", 0.3124, 0, 0.9646], ["V", "4i", 0.3789, 0, 0.3007], ["O", "4i", 0.0433, 0, 0.3411], ["O", "4i", 0.1265, 0, 0.6456], ["O", "4i", 0.1619, 0, 0.3385], ["O", "4i", 0.2103, 0, 0.04], ["O", "4i", 0.2701, 0, 0.7808], ["O", "4i", 0.2808, 0, 0.4115], ["O", "4i", 0.3199, 0, 0.1672], ["O", "4i", 0.3805, 0, 0.926], ["O", "4i", 0.4002, 0, 0.5006], ["O", "4i", 0.4381, 0, 0.215]], "relaxed_in": "r²SCAN+U (U = 1 eV on V)", "starting_structure": "a calculated one from the Materials Project"}, "values": {"plasma_frequency_eV": 1.2, "rms_fermi_velocity_1e5_m_per_s": 3.09, "resistivity_times_mean_free_path_1e-16_ohm_m2": 105, "lowest_plasma_frequency_eV": 0.02, "highest_plasma_frequency_eV": 2.08, "resistivity_times_mean_free_path_along_best_axis_1e-16_ohm_m2": 35.0, "resistivity_times_mean_free_path_along_worst_axis_1e-16_ohm_m2": null, "spin_polarisation_of_current_percent": 100}, "ground_state": {"method": "r²SCAN+U", "program": "dft", "energy_above_hull_meV_per_atom": 3, "magnetic_order": "ferromagnetic", "kind_of_order_is_decided_in_this_method": false}, "notes_on_the_results": {"notes": ["The plasma frequency is 2.08 eV along b, 0.12 along c and 0.02 along a, with a root mean square of 1.20.", "The resistivity times λ is 35.0 × 10⁻¹⁶ Ω m² along b, 10000 along c and over 100000 along a, with a harmonic mean of 105. A product of over 999 isn't given as a value, since it is only rough, and the k-mesh's noise can make it far too low.", "The mean plasma frequency is 1.20 eV for the majority spin and 0.00 eV for the minority spin, which add in squares. In these sums the two spins have 0.08 and 0.00 states per eV and atom. With one relaxation time, the current's spin polarisation is 100%, in favour of the majority spin.", "A plasma frequency under 0.2 eV may be mostly the k-mesh's noise.", "Its free electrons move almost only along one direction. Such a metal often opens a gap by a Peierls distortion, which needs a larger cell or less symmetry than the relaxation allows.", "The remaining notes are on the crystal's structure and ground state.", "The magnetic order is undecided, since the lowest states are too close to rank with confidence.", "The ground state's Fermi level lies about 0.8 eV above a gap of about 0.7 eV, with 2 electrons between them for every 30 atoms.", "The crystal comes out as a metal with its U, which suits insulators: a U favours moments, and an order of charges or orbitals that would open a gap can be missed."]}, "run_times": {"this_property": ["r²SCAN+U single point with band energies, 5 runs (30 atoms, 320 k-points, spin-polarised): from 78 s (bands at 69 k-points) to 3.5 min (bands at 320 k-points) on 16 vCPUs (AMD EPYC), summing to 12 min.", "BoltzTraP2, band interpolation and Boltzmann transport, 3 runs (30 atoms, 4 bands): from 3 s (69 irreducible k-points) to 4 s (403 irreducible k-points) on 4 vCPUs (Intel Xeon), summing to 10 s.", "Together these used 3.3 vCPU-hours."]}}